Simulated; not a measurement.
{"formula": "CaAgAuIn", "space_group": "F-43m", "property": "Mössbauer parameters", "of": {"nucleus": "197Au"}, "method": {"name": "r²SCAN", "program": "dft", "known_error": "In our tests on ten salts, and no alloy, its splittings missed the measured ones by 0.4 mm/s on average, and by as much where they were small."}, "notes": ["The parameters are for atoms at rest. They are calculated with harder PAW data than usual. Velocities are for the γ ray of 77.3 keV.", "The line was fitted to shifts from −1.47 to +2.45 mm/s, so one outside that range may be further off.", "The values leave out spin–orbit coupling."], "values": {"sites": {"Au": {"isomer_shift_mm_per_s": null, "quadrupole_splitting_mm_per_s": 0}}}, "structure": {"cell": {"a": 6.981}, "sites": [["Ca", "4a", 0, 0, 0], ["Ag", "4c", 0.25, 0.25, 0.25], ["Au", "4d", 0.75, 0.75, 0.75], ["In", "4b", 0.5, 0.5, 0.5]], "relaxed_in": "r²SCAN", "starting_structure": "a calculated one from the Alexandria database"}, "ground_state": {"method": "r²SCAN", "program": "dft", "energy_above_hull_meV_per_atom": 87, "magnetic_order": "none"}, "notes_on_the_results": {"notes": ["At Au the isomer shift comes out as +4.53 mm/s.", "By Löwdin's projections, Au's d orbitals hold 9.68 electrons. These counts move charge from anions to cations, so they compare only between sites with like neighbours, and to about 0.03 electron.", "The isomer shift is against a source in Pt, from the density at the nucleus by a straight line that is fitted to the measured shifts of 12 sites. It misses those by nearly a fifth of their range, so the shift isn't given as a value."]}, "run_times": {"this_property": ["r²SCAN single point with electric field gradients, 2 runs (4 atoms, 800 eV cutoff): 38 s (17×17×17 k-mesh) and 71 s (23×23×23 k-mesh) on 4 vCPUs (AMD EPYC).", "r²SCAN single point (4 atoms, 14×14×14 k-mesh): 19 s on 4 vCPUs (AMD EPYC).", "Together these used 8.5 vCPU-minutes."]}}